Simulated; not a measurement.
{"formula": "SnO", "space_group": "P4/nmm", "property": "a dopant's or impurity's charge states, levels and formation energy", "of": {"defect": "interstitial Cl"}, "series": ["Guests between the atoms in SnO (P4/nmm)", "Cl between the atoms in different crystals"], "results": {"r²SCAN+rVV10": {"method": {"name": "r²SCAN+rVV10 supercell at one k-point, searched from several starting structures in PBEsol, corrected for its size, and set against HSE06's band edges, with the energies of the states that are stable or nearly so from a larger supercell of 100 atoms at four k-points", "program": "VASP 6.6.1 for the supercells and the alignment of the band edges, and our DFT code for the host's permittivities, gap in HSE06 and competing phases, with our own scripts for the search, the relaxations and the size correction", "known_error": "As it's run here, against 10 measured levels of interstitials (all in Si or Ge), this method was 0.08 eV off on average, or 7% of the gap (18% at worst), where guessing mid-gap is 27% off. Any that it didn't find in the gap (2) count as at its edge. That passed our mark. For impurities of all sorts it missed our pass mark in Ge, since it lacked over a fifth of the levels and it often mistook the change from one guest to another: 29 levels were 24% of the gap off on average, and mostly too high. The tests of the method as it's run here weren't blind: the calculation, and our rules for which values count, were refined after results on those cases had been seen, though nothing was fitted to them. Formation energies were checked only for 8 interstitial 3d metals in Si, and were 0.43 eV (16%) from measured ones on average, and mostly too low.", "formation_energies": "They are VASP's, all lowered by 0.10 eV, which is our DFT code's difference from it on single points at a charge of +1, each with its own elements. That is because VASP's PAW files here are lighter."}, "values": {"host_band_gap_in_HSE06_eV": 0.27, "stable_charges": [1, 0], "transition_levels": [{"charges": "+1/0", "rests_on": "a hydrogen-like model with r²SCAN's band mass", "above_valence_band_eV": 0.26, "below_conduction_band_eV": 0.01, "kind": "shallow donor"}], "formation_energy_with_fermi_level_at_valence_band_top_eV": {"+1": 1.84, "0": 2.11}, "formation_energy_with_fermi_level_in_mid_gap_eV": 1.98, "growth_for_these_energies": {"favours_the_defect": "most", "chemical_potentials_from_elements_at_0_K_eV": {"Cl": -1.82}, "in_equilibrium_with": ["the phases into which the crystal would decompose, in its place", "elemental Sn", "solid SnCl₂ from the Materials Project"]}}, "bader_charges": {"method": "Bader's partition of r²SCAN+rVV10's density in our DFT code, on VASP's structures and spins, in units of e. They are usually much smaller than formal charges.", "by_the_cell's_charge": {"+1": {"guest": -0.68, "nearest_neighbours": [{"element": "Sn", "count": 1, "mean_charge": 2.41, "in_the_perfect_crystal": 1.33}]}}}, "second_code": {"method": "Our DFT code repeated the stable states in r²SCAN+rVV10 as single points on VASP's structures and spins, with its own PAW files and its own energies of the elements. It then searched each for a lower electronic state, with the spin free and the atoms held. The structures, the band edges, any change in a larger supercell and any hydrogen-like estimate are taken from the first calculation, so those aren't checked.", "formation_energy_from_the_elements_in_mid_gap": {"VASP_eV": 0.26, "dft_eV": 0.16, "difference_as_percent": -38.4}, "search_by_charge": {"+1": "It found no state more than 0.05 eV lower."}}}, "HSE06": {"method": {"name": "HSE06 supercell at one k-point, with the atoms relaxed from where r²SCAN+rVV10 left them after a search in PBEsol, and corrected for its size, with r²SCAN+rVV10's changes of energy in a larger supercell of 100 atoms at four k-points", "program": "Our DFT code, after the semilocal runs in VASP 6.6.1, with our own scripts for the search, the relaxations and the size correction", "known_error": "As it's run here, against 9 measured levels of interstitials (all in Si or Ge), this method was 0.13 eV off on average, or 12% of the gap (28% at worst), where guessing mid-gap is 26% off. Any that it didn't find in the gap (2) count as at its edge. That missed our pass mark, since it lacked over a fifth of the levels. It gave no value for 1 more. For impurities of all sorts it missed our pass mark in Ge, since it lacked over a fifth of the levels and it often mistook the change from one guest to another: 30 levels were 24% of the gap off on average, and mostly too high. The tests of the method as it's run here weren't blind: the calculation, and our rules for which values count, were refined after results on those cases had been seen, though nothing was fitted to them."}, "values": {"host_band_gap_eV": 0.33, "stable_charges": [1, 0], "transition_levels": [{"charges": "+1/0", "rests_on": "a hydrogen-like model with r²SCAN's band mass", "above_valence_band_eV": 0.32, "below_conduction_band_eV": 0.01, "kind": "shallow donor"}]}}, "DD-RSH-CAM": {"method": {"name": "DD-RSH-CAM supercell at one k-point, with the atoms relaxed from where r²SCAN+rVV10 left them after a search in PBEsol, and corrected for its size, with r²SCAN+rVV10's changes of energy in a larger supercell of 100 atoms at four k-points", "program": "Our DFT code, after the semilocal runs in VASP 6.6.1, with our own scripts for the search, the relaxations and the size correction", "known_error": "As it's run here, against 9 measured levels of interstitials (all in Si or Ge), this method was 0.23 eV off on average, or 20% of the gap (54% at worst), and mostly too high, where guessing mid-gap is 26% off. Any that it didn't find in the gap (2) count as at its edge. That missed our pass mark, since it lacked over a fifth of the levels. It gave no value for 1 more. For impurities of all sorts it missed our pass mark in Ge, since it lacked over a fifth of the levels and it often mistook the change from one guest to another: 30 levels were 23% of the gap off on average, and mostly too high. The tests of the method as it's run here weren't blind: the calculation, and our rules for which values count, were refined after results on those cases had been seen, though nothing was fitted to them."}, "values": {"host_band_gap_eV": 0.56, "stable_charges": [1, 0], "transition_levels": [{"charges": "+1/0", "rests_on": "a hydrogen-like model with r²SCAN's band mass", "above_valence_band_eV": 0.55, "below_conduction_band_eV": 0.01, "kind": "shallow donor"}]}}}, "agreement": "The functionals r²SCAN+rVV10, HSE06 and DD-RSH-CAM agree that this defect can turn positive (a donor level), and that it is stable at a charge of +1 and 0. A level counts here however deep it is, and needn't dope the crystal. The one level that can be compared is (+1/0): r²SCAN+rVV10, HSE06 and DD-RSH-CAM make it shallow by the same hydrogen-like model, and differ by 2% of the gap. These results aren't independent: the hybrids start from r²SCAN+rVV10's structures and spins, or from each other's, and try no other charge, and r²SCAN+rVV10 takes HSE06's band edges.", "formation_energy_from_the_elements_in_mid_gap": {"about": "The guest comes from its element at 0 K, and any atom that it replaces returns to its own, so no compound limits their chemical potentials. The Fermi level is in the middle of HSE06's gap, and each method has its own lowest charge there. The elements have r²SCAN's structures and magnetic orders in each method, but for weak moments and moves worth under 0.05 eV, and any change that r²SCAN found in a larger supercell is added in each. Unless it's noted otherwise, the r²SCAN and rev-vdW-DF2 values are VASP's, shifted by our DFT code's difference from it on single points in r²SCAN. The HSE06 value comes from the same code and supercells as its levels, with no dispersion forces. The rev-vdW-DF2 value comes from single points in VASP on r²SCAN's structures and spins, at each charge within 0.5 eV of the lowest in r²SCAN. HSE06's and rev-vdW-DF2's formation energies haven't been checked against measurements.", "r²SCAN+rVV10": {"program": "VASP, shifted towards our DFT code", "charge": 1, "energy_eV": 0.16}, "HSE06": {"program": "our DFT code", "charge": 1, "energy_eV": 0.61, "by_charge_with_fermi_level_at_valence_band_top_eV": {"+1": 0.44}}, "rev-vdW-DF2": {"program": "VASP, shifted towards our DFT code", "charge": 1, "energy_eV": 0.57}, "agreement": {"on_the_sign": "they agree", "spread_eV": 0.45, "spread_as_percent_of_the_mean_size": 101}}, "explaining_quantities": {"about": "These are for the first supercell, and the charges that came out stable, except those whose energy is only an estimate. Each functional relaxes from the last one's structure, and stops once it's predicted to gain under 8 meV more (16 in r²SCAN, after its first step), so distances may be a few hundredths of an Å off its own minimum, or still the last one's. One k-point can split bonds that should be equal, by as much as 6% for a soft centre in a narrow gap, and so a splitting of that size doesn't show a real distortion. A guest's move off its site may be false too. Orbitals are Kohn–Sham ones at the supercell's one k-point, which misses the band edges, and count from that functional's own valence-band top with no correction for the cell's charge, so they aren't transition levels. The nearest atoms needn't all be bonded.", "host_band_edges_on_r²SCAN+rVV10's_structure_with_the_mean_potentials_aligned": {"r²SCAN+rVV10": {"valence_band_top_eV": 0.0, "conduction_band_bottom_eV": 0.03}, "HSE06": {"valence_band_top_eV": -0.16, "conduction_band_bottom_eV": 0.11}}, "host_static_permittivity_in_r²SCAN_principal_values": [12.6, 22.2, 22.2], "r²SCAN+rVV10": {"moments_and_shares": "within VASP's atomic spheres", "by_charge": {"+1": {"nearest_atoms_Å": {"Sn": [2.29, 3.01, 3.02], "O": [3.02]}, "largest_move_of_a_host_atom_Å": 1.06, "the_cell's_moment_μB": 0, "highest_filled_orbital": {"eV": -0.32, "percent_on_the_guest": 0}, "lowest_empty_orbital": {"eV": 0.98, "percent_on_the_guest": 2}}}}, "HSE06": {"moments_and_shares": "Hirshfeld's and Voronoi's, in our DFT code", "by_charge": {"+1": {"nearest_atoms_Å": {"Sn": [2.32, 3.01, 3.02], "O": [3.02]}, "largest_move_of_a_host_atom_Å": 1.07, "the_cell's_moment_μB": 0, "highest_filled_orbital": {"eV": -0.38, "percent_on_the_guest": 1}, "lowest_empty_orbital": {"eV": 1.38, "percent_on_the_guest": 2}}}}, "DD-RSH-CAM": {"moments_and_shares": "Hirshfeld's and Voronoi's, in our DFT code", "by_charge": {"+1": {"nearest_atoms_Å": {"Sn": [2.32, 3.02, 3.02], "O": [3.02]}, "largest_move_of_a_host_atom_Å": 1.05, "the_cell's_moment_μB": 0, "highest_filled_orbital": {"eV": -0.36, "percent_on_the_guest": 1}, "lowest_empty_orbital": {"eV": 1.61, "percent_on_the_guest": 2}}}}}, "structure": {"host": {"relaxed_in": "r²SCAN+rVV10", "relaxed_by": "our DFT code", "origin_choice": 2, "cell": {"a": 3.795, "c": 4.767}, "sites": [["Sn", "2c", 0.25, 0.25, 0.2403], ["O", "2a", 0.75, 0.25, 0]], "starting_structure": "a measured one from the Crystallography Open Database"}, "defect_in_r²SCAN+rVV10": {"supercell_vectors_Å": [[7.589, -3.795, 4.767], [3.795, 7.589, -4.767], [-3.795, 7.589, 4.767]], "the_16_nearest_atoms_from_the_guest_by_charge_Å": {"+1": [["Sn", 0.01, 0.01, 2.29], ["Sn", -1.91, 1.96, -1.25], ["Sn", 1.99, -1.9, -1.25], ["O", 0.02, -1.89, -2.36], ["Sn", -1.95, -1.95, -1.26], ["O", 0.02, 1.92, -2.35], ["Sn", 2.0, 1.93, -1.24], ["O", -1.92, 0.0, -2.38], ["O", 1.97, 0.02, -2.38], ["O", -1.95, -0.02, 2.68], ["O", 1.98, 0.03, 2.67], ["O", 0.03, -1.95, 2.73], ["O", -0.01, 1.95, 2.73], ["Sn", 0.02, 0.02, -3.48], ["Sn", 0.03, -3.71, 1.27], ["Sn", 0.01, 3.72, 1.27]]}}}, "notes": {"on all the methods": ["Charges from +1 to −1 were calculated, in a supercell of 48 atoms whose images lie 9.7 Å apart. There, at one mean-value k-point, away from Γ, VASP relaxed 14 defect structures with PBEsol, and then, with r²SCAN+rVV10, the best at each charge that the defect held. A relaxation stops, often at its first step in the second functional, once it is predicted to gain under 4 meV more in the first or 8 meV in the second (16 after its first step), and that gain is counted. One that runs out of steps may have up to 50 meV left. The size correction (after Kumagai and Oba) uses a static permittivity of 13 to 22 by axis. That permittivity may not be converged. Of the structures in PBEsol, 4 began from random places, at a charge of +1. Where PBEsol left other forms near the best there, the lowest few were relaxed in r²SCAN+rVV10 too. That stage found no clearly lower state that is counted.", "Only its likeliest places and some random ones were calculated, so a lower one may have been missed.", "A guest that takes a host atom's site, and leaves that atom between the others, can count as this defect too, but the search often misses such forms. The values aren't compared with those of the two as separate defects, which may cost less.", "With so narrow a gap in r²SCAN the bands are far from parabolic, so the band mass is rough, and so is a shallow level's depth.", "Only the nearest neighbours are listed, so longer bonds may be left out.", "Every value leaves out spin–orbit coupling.", "The host was relaxed with its symmetry kept. On a coarser k-mesh that both codes took, VASP's gap with the supercell's PAW files differs from our DFT code's in HSE06 by +0.017 eV (+6.2%), and in DD-RSH-CAM by +0.030 eV (+8.4%).", "DD-RSH-CAM's share of exact exchange comes from the electronic permittivity in r²SCAN, and wasn't made self-consistent. Fitted to the screening in the random-phase approximation on r²SCAN's bands, its inverse range is 1.30 Å⁻¹.", "The search can still miss a lower structure. In 91 settled defects of a random sample, twelve further random starting structures at each charge that they held lowered the least energy at some Fermi level by over 0.1 eV in 11, in r²SCAN's first supercell. The median of those falls was 0.4 eV (17% of the gap), and the largest 1.9 eV. Counting unstable charges too, 27 of 424 states fell by over 0.1 eV. This record's values include no such further random structures.", "To scale any error here, 0.1 eV is 37% of this crystal's gap in HSE06. The tests and other runs of ours that the methods' notes cite mostly used earlier builds of the programs."], "on r²SCAN+rVV10": ["Aligned by the mean electrostatic potential, HSE06's valence-band top lies 0.16 eV below r²SCAN+rVV10's, and its conduction-band bottom 0.08 eV above r²SCAN+rVV10's, whose gap is 0.03 eV with the supercell's settings. Since its bands meet or nearly do, r²SCAN+rVV10's edges needn't be the same states as HSE06's, so whatever rests on them is rough. Unless it is said below, a deep level stays put while those edges move, so its depth changes by that edge's shift.", "With r²SCAN+rVV10, VASP also relaxed the states that are stable or nearly so in a larger supercell, of 100 atoms whose images lie 12.3 Å apart, and corrected them likewise. That changed their energies by −0.06 eV at +1. In that cell they and the perfect crystal were last relaxed with four k-points in place of one, which by itself changed their energies by up to 0.05 eV. The results include those changes, while the structures are the first cell's. Any other charge takes the change of the nearest one that was repeated. Counting from the valence-band top, the first cell alone gave (+1/0) shallow, about 0.011 eV from the conduction-band bottom by a hydrogen-like model.", "The level (+1/0) is shallow: no deeper state of its electron was found by a search that began in PBEsol, and a hydrogen-like model with a calculated band mass of 0.28 free-electron masses binds it by roughly 0.011 eV.", "At a charge of +1, it has 1 Sn at 2.29 Å, and one Sn atom has moved 1.1 Å away from it.", "These energies put the crystal 40 meV per atom above its competing phases of other formulas, so it is taken as level with them, which narrows the chemical potentials' range or fixes them. From its element at 0 K, whatever else that would form, it costs 1.82 eV less.", "With the Fermi level at the valence-band top, the formation energy is 3.21 eV at a charge of −1. By these runs that charge is never stable, and in a larger cell the defect may not keep it.", "Cl₂ and O₂ are taken as no richer than at 1000 K and 1 bar, and all else is at 0 K.", "The supercell's shape and volume were held, and the strain around this Cl reaches its images, so the formation energies may be too high or too low.", "The chemical potentials rest on energies at 0 K in r²SCAN+rVV10, by our DFT code, of the elements, the host and any competing phases, each relaxed within its symmetry and searched for lower magnetic states in small cells. Those phases were picked from lists of known and predicted crystals by earlier calculations and learned potentials' estimates, so one may have been missed. Unmeasured cells that seem to be only the host with a little of the guest weren't counted."], "on HSE06": ["Our DFT code then relaxed the perfect cell and three of the defect's structures in HSE06, on the same lattice but without dispersion forces. The perfect cell's atoms moved by up to 0.02 Å, which gained 0.05 eV, and the defect's structures were given the same moves beforehand. The valence-band top and the gap of 0.33 eV are HSE06's by our DFT code for the crystal's own cell, whose atoms were relaxed likewise, but on a k-mesh and with its symmetry kept. That widened the gap by 0.06 eV.", "At each structure's end our DFT code searched for a lower electronic state, with the net spin free. The atoms were held in that search, so it can miss a state that is lower only once they have moved. For the states that count it found none more than 0.03 eV lower.", "With r²SCAN+rVV10, VASP also relaxed the states that are stable or nearly so in a larger supercell, of 100 atoms whose images lie 12.3 Å apart, and corrected them likewise. That changed their energies by −0.06 eV at +1. In that cell they and the perfect crystal were last relaxed with four k-points in place of one, which by itself changed their energies by up to 0.05 eV. HSE06 wasn't run in that cell, and its energies at those charges are given the same changes. Any other charge takes the change of the nearest one that was repeated.", "As the Fermi level rises through the gap, the defect's charge goes from +1 to 0. (+1/0) is shallow: no deeper state of its electron was found, and a hydrogen-like model with a calculated band mass of 0.28 free-electron masses binds it by roughly 0.011 eV. No negative state was found to be stable in the gap (though the crossing (+1/−1) lies only 0.39 eV inside the conduction band).", "Counting from the valence-band top, the study from r²SCAN+rVV10's energies, in HSE06's gap of 0.27 eV on r²SCAN's structure, has (+1/0) shallow, about 0.011 eV from the conduction-band bottom by a hydrogen-like model.", "At a charge of +1, it has 1 Sn at 2.32 Å, and one Sn atom has moved 1.1 Å away from it.", "The defect's own relaxation in HSE06 gained 0.01 eV at +1, 0.01 eV at 0 and 0.01 eV at −1.", "A shallow level's depth isn't the hybrid's own, since the model takes the mass and permittivity that the study in r²SCAN used."], "on DD-RSH-CAM": ["Our DFT code then relaxed the perfect cell and three of the defect's structures in DD-RSH-CAM, on the same lattice but without dispersion forces. The perfect cell's atoms moved by up to 0.03 Å, which gained 0.26 eV, and the defect's structures were given the same moves beforehand. The valence-band top and the gap of 0.56 eV are DD-RSH-CAM's by our DFT code for the crystal's own cell, whose atoms were relaxed likewise, but on a k-mesh and with its symmetry kept. That widened the gap by 0.20 eV. DD-RSH-CAM's share of exact exchange falls from 100% at short range to 13% at long range, which is the inverse of the crystal's electronic permittivity, and is half way between at 0.4 Å.", "At each structure's end our DFT code searched for a lower electronic state, with the net spin free. The atoms were held in that search, so it can miss a state that is lower only once they have moved. For the states that count it found none more than 0.03 eV lower.", "With r²SCAN+rVV10, VASP also relaxed the states that are stable or nearly so in a larger supercell, of 100 atoms whose images lie 12.3 Å apart, and corrected them likewise. That changed their energies by −0.06 eV at +1. In that cell they and the perfect crystal were last relaxed with four k-points in place of one, which by itself changed their energies by up to 0.05 eV. DD-RSH-CAM wasn't run in that cell, and its energies at those charges are given the same changes. Any other charge takes the change of the nearest one that was repeated.", "As the Fermi level rises through the gap, the defect's charge goes from +1 to 0. (+1/0) is shallow: no deeper state of its electron was found, and a hydrogen-like model with a calculated band mass of 0.28 free-electron masses binds it by roughly 0.011 eV. No negative state was found to be stable in the gap (though the crossing (+1/−1) lies only 0.28 eV inside the conduction band).", "Counting from the valence-band top, the study from r²SCAN+rVV10's energies, in HSE06's gap of 0.3 eV, has (+1/0) shallow, about 0.011 eV from the conduction-band bottom by a hydrogen-like model.", "At a charge of +1, it has 1 Sn at 2.32 Å, and one Sn atom has moved 1.1 Å away from it.", "The defect's own relaxation in DD-RSH-CAM gained 0.02 eV at +1, 0.02 eV at 0 and 0.04 eV at −1.", "A shallow level's depth isn't the hybrid's own, since the model takes the mass and permittivity that the study in r²SCAN used. In our tests on oxides of Zn, Cd or main-group metals, DD-RSH-CAM's gap was usually wider than the measured one, in nine of them by 0.7 eV on average. So this gap may be too wide, and levels may lie nearer one edge or both than is given."]}, "run_times": ["HSE06 single point, with a search for lower states, in our DFT code (48 atoms): 163 s on 8 vCPUs (AMD EPYC).", "HSE06 relaxation, with a search for lower states, in our DFT code, 4 runs (48 to 49 atoms): 127 to 516 s each on 8 vCPUs (AMD EPYC, Intel Xeon).", "HSE06 band edges of the host in our DFT code (4 atoms): 5 s on 16 vCPUs (AMD EPYC).", "HSE06 relaxation of the host's own cell in our DFT code (4 atoms): 30 s on 8 vCPUs (Intel Xeon).", "HSE06 band edges of the host in our DFT code (4 atoms): 15 s on 8 vCPUs (AMD EPYC).", "DD-RSH-CAM single point, with a search for lower states, in our DFT code (48 atoms): 249 s on 8 vCPUs (AMD EPYC).", "DD-RSH-CAM relaxation, with a search for lower states, in our DFT code, 4 runs (48 to 49 atoms): 233 to 917 s each on 8 vCPUs (AMD EPYC, Intel Xeon).", "DD-RSH-CAM band edges of the host in our DFT code (4 atoms): 12 s on 16 vCPUs (AMD EPYC).", "DD-RSH-CAM relaxation of the host's own cell in our DFT code (4 atoms): 20 s on 8 vCPUs (AMD EPYC).", "DD-RSH-CAM band edges of the host in our DFT code (4 atoms): 45 s on 8 vCPUs (Intel Xeon).", "HSE06 single point of a reference in our DFT code (2 atoms): 6 s on 8 vCPUs (AMD EPYC).", "r²SCAN+rVV10 single point, with a search for lower states, in our DFT code, 2 runs (48 to 49 atoms): 28 to 29 s each on 8 vCPUs (AMD EPYC).", "r²SCAN+rVV10 single point of a reference in our DFT code (2 atoms): 4 s on 8 vCPUs (AMD EPYC)."]}